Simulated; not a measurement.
{"formula": "C9H7BrN2O", "space_group": "P2_1/c", "property": "electric field gradients and quadrupole couplings", "method": {"name": "r²SCAN+rVV10", "program": "dft", "known_error": "In our tests on 74 crystals, 83 quadrupole couplings of various elements lay typically 10% from the measured ones, and within 25% four times in five, though small ones can be far off."}, "notes": ["The gradients are for atoms at rest. Vzz is the tensor's principal value of largest size. A coupling is the size of eQVzz/h, for the isotope's tabulated quadrupole moment Q (Stone, IAEA, INDC(NDS)-0833, 2021). A site's number counts its element's sites in the structure's order.", "Our tests had no ²H, and no ¹⁴N in a molecule. Where water or a CH₃, NH₃ or NH₄ group turns, a measured coupling is an average, and can be far smaller.", "The remaining notes are on the crystal's structure and ground state.", "In a crystal of molecules, the gap in r²SCAN+rVV10 was typically 35 to 45% narrower than by G₀W₀ in our tests."], "caution": "Some of these results are doubtful; see the notes after them.", "values": {"sites": {"C1": {"Vzz_1e21_V_per_m2": 1.82, "asymmetry": 0.96}, "C2": {"Vzz_1e21_V_per_m2": -3.49, "asymmetry": 0.07}, "C3": {"Vzz_1e21_V_per_m2": 3.84, "asymmetry": 0.12}, "C4": {"Vzz_1e21_V_per_m2": -2.82, "asymmetry": 0.46}, "C5": {"Vzz_1e21_V_per_m2": 2.93, "asymmetry": 0.15}, "C6": {"Vzz_1e21_V_per_m2": 2.79, "asymmetry": 0.09}, "C7": {"Vzz_1e21_V_per_m2": 2.69, "asymmetry": 0.21}, "C8": {"Vzz_1e21_V_per_m2": 2.52, "asymmetry": 0.17}, "C9": {"Vzz_1e21_V_per_m2": -3.42, "asymmetry": 0.51}, "H1": {"Vzz_1e21_V_per_m2": 2.8, "asymmetry": 0.06, "isotope": "2H", "quadrupole_coupling_size_MHz": 0.193, "highest_NQR_line_MHz": 0.148}, "H2": {"Vzz_1e21_V_per_m2": 2.83, "asymmetry": 0.05, "isotope": "2H", "quadrupole_coupling_size_MHz": 0.196, "highest_NQR_line_MHz": 0.149}, "H3": {"Vzz_1e21_V_per_m2": 2.73, "asymmetry": 0.07, "isotope": "2H", "quadrupole_coupling_size_MHz": 0.189, "highest_NQR_line_MHz": 0.145}, "H4": {"Vzz_1e21_V_per_m2": 2.74, "asymmetry": 0.08, "isotope": "2H", "quadrupole_coupling_size_MHz": 0.189, "highest_NQR_line_MHz": 0.145}, "H5": {"Vzz_1e21_V_per_m2": 2.85, "asymmetry": 0.07, "isotope": "2H", "quadrupole_coupling_size_MHz": 0.197, "highest_NQR_line_MHz": 0.151}, "H6": {"Vzz_1e21_V_per_m2": 2.85, "asymmetry": 0.05, "isotope": "2H", "quadrupole_coupling_size_MHz": 0.197, "highest_NQR_line_MHz": 0.15}, "H7": {"Vzz_1e21_V_per_m2": 2.88, "asymmetry": 0.06, "isotope": "2H", "quadrupole_coupling_size_MHz": 0.199, "highest_NQR_line_MHz": 0.152}, "O": {"Vzz_1e21_V_per_m2": -13.9, "asymmetry": 0.35, "isotope": "17O", "quadrupole_coupling_size_MHz": 8.62, "highest_NQR_line_MHz": 2.53}, "N1": {"Vzz_1e21_V_per_m2": -8.78, "asymmetry": 0.18, "isotope": "14N", "quadrupole_coupling_size_MHz": 4.34, "highest_NQR_line_MHz": 3.45}, "N2": {"Vzz_1e21_V_per_m2": -7.89, "asymmetry": 0.07, "isotope": "14N", "quadrupole_coupling_size_MHz": 3.9, "highest_NQR_line_MHz": 2.99}, "Br": {"Vzz_1e21_V_per_m2": 74.1, "asymmetry": 0.09, "Vzz_axis": "towards a neighbouring C", "isotope": "79Br", "quadrupole_coupling_size_MHz": 553, "highest_NQR_line_MHz": 277}}}, "structure": {"cell": {"a": 9.919, "b": 11.408, "c": 7.816, "beta": 101.66}, "sites": [["C", "4e", 0.0245, 0.0733, 0.1805], ["C", "4e", 0.044, 0.1651, 0.0557], ["C", "4e", 0.1363, 0.035, 0.6843], ["C", "4e", 0.2184, 0.6268, 0.3897], ["C", "4e", 0.2216, 0.7469, 0.36], ["C", "4e", 0.3271, 0.5716, 0.5012], ["C", "4e", 0.335, 0.6879, 0.9408], ["C", "4e", 0.4408, 0.6362, 0.581], ["C", "4e", 0.4443, 0.7444, 0.0478], ["H", "4e", 0.0405, 0.0773, 0.6241], ["H", "4e", 0.1382, 0.7105, 0.7711], ["H", "4e", 0.184, 0.5038, 0.0837], ["H", "4e", 0.2049, 0.1006, 0.7571], ["H", "4e", 0.3221, 0.0213, 0.0278], ["H", "4e", 0.3389, 0.5949, 0.9152], ["H", "4e", 0.4752, 0.0939, 0.8305], ["O", "4e", 0.1257, 0.0171, 0.2517], ["N", "4e", 0.0746, 0.23, 0.9568], ["N", "4e", 0.1062, 0.5568, 0.3013], ["Br", "4e", 0.3952, 0.1578, 0.3548]], "relaxed_in": "r²SCAN+rVV10", "starting_structure": "a measured one from the Crystallography Open Database"}, "ground_state": {"method": "r²SCAN+rVV10", "program": "dft", "energy_above_hull_meV_per_atom": 343, "magnetic_order": "none"}, "notes_on_the_results": {"notes": ["Among the atoms of Br, Vzz lies along 2 different directions.", "By Löwdin's projections, Br's p orbital along the axis of Vzz holds 1.19 electrons, and the two across it 1.94 each on average. These counts move charge from anions to cations, so they compare only between sites with like neighbours, and to about 0.03 electron. In our tests such counts followed large changes of a gradient, but not always those of about 10%.", "Where the asymmetry is near 1, Vzz's sign and axis say little.", "The remaining notes are on the crystal's structure and ground state.", "Its volume ends 6% smaller than in the measured structure from which it began. The calculation leaves out thermal and zero-point expansion."]}, "run_times": {"this_property": ["r²SCAN+rVV10 single point with electric field gradients (80 atoms, 48 k-points): 77 s on 16 vCPUs (Intel Xeon).", "r²SCAN+rVV10 single point (80 atoms, 48 k-points): 96 s on 16 vCPUs (Intel Xeon).", "Together these used 46 vCPU-minutes."]}}